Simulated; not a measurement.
{"formula": "C15H9ClN4O", "space_group": "P-1", "property": "relaxed structure and formation energy", "method": {"name": "r²SCAN+rVV10", "program": "dft", "known_error": "On molecular and organic crystals with hydrogen in our tests, none with a Hubbard U, it put 14 formation energies 0.1 eV per atom below their measured enthalpies, and made volumes 5% too small, on average. Its competing phases and elements may have used any of our builds. Put on one zero, their energies agreed within 0.13 meV per atom in nine of ten, but about one magnetic run in fifty ended in another state."}, "notes": ["The hull is built from a list of measured and predicted phases of these elements, in the same method. Most of those were relaxed by a learned potential and then loosely by DFT, which in a few left the potential's cell as it was.", "The formation energy leaves out zero-point energy, which matters with so much hydrogen, and in our tests those of compounds rich in N–H bonds lay 0.06 to 0.19 eV per atom below their measured enthalpies.", "The cohesive energy is relative to free atoms, and not to free molecules.", "An organic compound can lie far above the hull and still keep, since its bonds change only over high barriers.", "The groups are judged by their atoms' distances, and leave out bonds to metals.", "A label such as C1 counts that element's sites, in the structure's order.", "The formation energy is relative to graphite, H₂ molecules, O₂ molecules, N₂ molecules and Cl₂ molecules.", "Our list of phases has no other structure of this formula, so none was compared.", "In a crystal of molecules, the gap in r²SCAN+rVV10 was typically 35 to 45% narrower than by G₀W₀ in our tests."], "structure": {"cell": {"a": 7.243, "b": 7.226, "c": 13.15, "alpha": 83.84, "beta": 74.95, "gamma": 77.87}, "sites": [["C", "2i", -0.0069, 0.1207, 0.1261], ["C", "2i", 0.0334, 0.5727, 0.6654], ["C", "2i", 0.0688, 0.2514, 0.4795], ["C", "2i", 0.0992, 0.7788, 0.9495], ["C", "2i", 0.1171, 0.9468, 0.7803], ["C", "2i", 0.1181, 0.3468, 0.3819], ["C", "2i", 0.1245, 0.7622, 0.4707], ["C", "2i", 0.2247, 0.5887, 0.614], ["C", "2i", 0.2179, 0.4318, 0.7633], ["C", "2i", 0.2773, 0.6816, 0.5168], ["C", "2i", 0.3018, 0.7469, 0.9312], ["C", "2i", 0.2975, 0.329, 0.8465], ["C", "2i", 0.3187, 0.9133, 0.7627], ["C", "2i", 0.4125, 0.8144, 0.8375], ["C", "2i", 0.5026, 0.2866, 0.8318], ["H", "2i", 0.0459, 0.0274, 0.7222], ["H", "2i", 0.0605, 0.6462, 0.1033], ["H", "2i", 0.1501, 0.0925, 0.1108], ["H", "2i", 0.1572, 0.836, 0.3938], ["H", "2i", 0.1826, 0.1859, 0.5188], ["H", "2i", 0.2668, 0.3609, 0.3446], ["H", "2i", 0.3719, 0.6708, 0.9909], ["H", "2i", 0.4269, 0.6904, 0.479], ["H", "2i", 0.4304, 0.2088, 0.177], ["O", "2i", 0.3436, 0.4974, 0.677], ["N", "2i", 0.0074, 0.2914, 0.9552], ["N", "2i", 0.0348, 0.4719, 0.761], ["N", "2i", 0.1961, 0.2659, 0.9372], ["N", "2i", 0.3297, 0.7509, 0.1808], ["Cl", "2i", 0.4549, -0.0001, 0.645]], "relaxed_in": "r²SCAN+rVV10", "before_relaxation": {"source": "a measured one from the Crystallography Open Database", "space_group": "P-1", "cell": {"a": 7.484, "b": 7.505, "c": 13.391, "alpha": 82.42, "beta": 74.09, "gamma": 77.24}, "sites": [["C", "2i", 0.0021, 0.1221, 0.1251], ["C", "2i", 0.0339, 0.5717, 0.6703], ["C", "2i", 0.0676, 0.2552, 0.4728], ["C", "2i", 0.0886, 0.7821, 0.9485], ["C", "2i", 0.1075, 0.9489, 0.7829], ["C", "2i", 0.1132, 0.3492, 0.3765], ["C", "2i", 0.1175, 0.7575, 0.4771], ["C", "2i", 0.2147, 0.5882, 0.6163], ["C", "2i", 0.2165, 0.433, 0.765], ["C", "2i", 0.266, 0.6799, 0.5192], ["C", "2i", 0.2824, 0.7571, 0.9297], ["C", "2i", 0.2946, 0.3334, 0.8464], ["C", "2i", 0.3009, 0.92, 0.7646], ["C", "2i", 0.3918, 0.8246, 0.8381], ["C", "2i", 0.4983, 0.2971, 0.8313], ["H", "2i", 0.0484, 0.0168, 0.7316], ["H", "2i", 0.0499, 0.6432, 0.0939], ["H", "2i", 0.1359, 0.1053, 0.1117], ["H", "2i", 0.143, 0.8227, 0.4105], ["H", "2i", 0.1647, 0.1988, 0.5064], ["H", "2i", 0.2405, 0.3582, 0.3423], ["H", "2i", 0.34, 0.6908, 0.982], ["H", "2i", 0.3939, 0.687, 0.4853], ["H", "2i", 0.4746, 0.1926, 0.1741], ["O", "2i", 0.3366, 0.4996, 0.6768], ["N", "2i", 0.0146, 0.2912, 0.9557], ["N", "2i", 0.0392, 0.4722, 0.7649], ["N", "2i", 0.1996, 0.268, 0.9363], ["N", "2i", 0.341, 0.7318, 0.1819], ["Cl", "2i", 0.4345, 0.006, 0.6476]]}}, "values": {"formation_energy_eV_per_atom": 0.027, "energy_above_hull_meV_per_atom": 340, "cohesive_energy_eV_per_atom": 5.31, "band_gap_eV": 2.04, "gap_is_direct": false, "least_direct_gap_eV": 2.08, "density_g_per_cm3": 1.52, "volume_Å3_per_atom": 10.81, "magnetic_order": "none", "covalent_groups_of_non_metals_per_formula_unit": {"C15H9ClN4O": 1}, "dimensions_of_bonding": 0, "is_polar": false, "nearest_neighbours_Å": {"H–N": 1.03, "C–H": 1.08, "C–N": 1.16, "N–N": 1.3, "C–O": 1.37, "C–C": 1.38, "C–Cl": 1.74}, "neighbours": {"C1, C3, C5, C6, C7, C10, C11 and C14": "1 H at 1.08 Å and 2 C at 1.38 to 1.40 Å (C–C–C 115 to 122°)", "C2, C4 and C12": "1 N at 1.32 to 1.40 Å and 2 C at 1.39 to 1.43 Å", "C8": "1 O at 1.37 Å and 2 C at 1.38 and 1.40 Å", "C9": "1 N at 1.30 Å, 1 O at 1.37 Å and 1 C at 1.43 Å", "C13": "2 C at 1.39 Å (121° apart) and 1 Cl at 1.74 Å", "C15": "1 N at 1.16 Å and 1 C at 1.42 Å (N–C–C 179°)", "H1, H3, H4, H5, H6, H7, H8 and H9": "1 C at 1.08 Å", "H2": "1 N at 1.03 Å, facing 1 N at 1.92 Å (N–H···N 132°)", "O": "2 C at 1.37 Å (104° apart)", "N1": "1 H at 1.03 Å, 1 N at 1.30 Å and 1 C at 1.40 Å (N–N–C 119°)", "N2": "2 C at 1.30 and 1.39 Å (104° apart)", "N3": "1 N at 1.30 Å and 1 C at 1.32 Å (N–N–C 120°)", "N4": "1 C at 1.16 Å", "Cl": "1 C at 1.74 Å"}, "lowest_mixture_of_other_formulas": [{"formula": "C", "share_of_atoms": 0.45}, {"formula": "NH4Cl", "space_group": "P-43m", "share_of_atoms": 0.2, "formation_energy_eV_per_atom": -0.706, "structure_is_from": "the Materials Project"}, {"formula": "NH4CH2O2N", "space_group": "Ibam", "share_of_atoms": 0.183, "formation_energy_eV_per_atom": -0.731, "structure_is_from": "the Materials Project"}, {"formula": "C3H6N6", "space_group": "P2_1/c", "share_of_atoms": 0.167, "formation_energy_eV_per_atom": -0.23}], "energy_above_that_mixture_meV_per_atom": 340}, "measured": ["Measured at 298 K: a = 7.484 Å, b = 7.505 Å, c = 13.391 Å, α = 82.42°, β = 74.09° and γ = 77.24° (Mabied et al., ISRN Organic Chemistry, 2014; COD 1548645). The relaxed volume is 7.8% smaller. In the measured cell, the relaxed fractional coordinates put every atom but H within 0.16 Å of its measured place, and every H within 0.32 Å. A measured place of H is often rough, above all where it was found with X-rays, which hardly see H and put it too near the atom that it is bonded to."], "notes_on_the_results": {"notes": ["DFT reaches this structure both by itself and after a learned potential has taken the relaxation's first steps. No distortion of lower symmetry was looked for, except any that an order of spins or orbitals brings, so the crystal may be unstable against one.", "Its volume ends 8% smaller than in the measured structure from which it began. The calculation leaves out thermal and zero-point expansion.", "The strongest bonds, judged by their lengths, form separate C₁₅H₉ON₄Cl groups, and the shortest contact between those is H–H at 2.39 Å. Between atoms other than H it is N–N at 3.26 Å.", "No moments survive from a start with parallel spins.", "The band gap is indirect, from the zone-boundary point k = (0, 0.5, 0.5) to the zone-boundary point k = (0, 0.5, 0). At their nearest, the two edges' k-points lie 0.25 Å⁻¹ apart. The least direct gap lies at a point near k = (0.26, 0.39, 0.17). Here k is in the reciprocal axes of the conventional cell."]}, "run_times": {"relaxation_and_ground_state": ["The learned potential PET-MAD, first guess at the structure, which DFT may not use (60 atoms): 26 s on 4 vCPUs (AMD EPYC).", "r²SCAN+rVV10 single point, 2 runs (60 atoms, 18 k-points, spin-polarised): 20 to 30 s each on 16 vCPUs (Intel Xeon).", "r²SCAN+rVV10 relaxation, 4 runs (60 atoms): from 10 s (18 k-points, 2 steps) to 63 s (18 k-points, 14 steps) on 16 vCPUs (Intel Xeon), summing to 2.3 min.", "r²SCAN+rVV10 single point with band energies, 3 runs (60 atoms, 18 k-points): from 11 s (bands at 15 k-points) to 20 s (bands at 74 k-points) on 16 vCPUs (Intel Xeon), summing to 48 s.", "Together these used 65 vCPU-minutes."]}}